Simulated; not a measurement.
{"formula": "BaRuO3", "space_group": "R-3m", "property": "the optical frequencies, with the atoms that move in each", "method": {"name": "lattice dynamics at Γ, starting from the crystal as relaxed in PBE+D3", "program": "our DFT code", "run_in": "PBE+D3", "as_run": ["Our DFT code calculated the vibrations at Γ by perturbation theory in PBE+D3, for the relaxed crystal, in its magnetic order and averaged over that order's domains."], "in_general": "The harmonic frequencies at the zone centre of the primitive cell are calculated in the ground state's own method and magnetic order, for a metal or an insulator. They leave out the longitudinal shift, anharmonicity and the rest of the zone, so they can't show that a crystal is stable. Against 15 or more crystals' measurements, r²SCAN's and HSE06's highest frequency was typically 2 or 3% off, more if soft. Our DFT code gives the force constants, or VASP the forces on displaced atoms, from which our own scripts take them. The scripts impose the crystal's symmetry and the acoustic sum rule, and find the modes.", "caveats": ["The ground state's runs didn't search the filling of the open d or f shell, so a state of lower energy, perhaps with a gap, may have been missed."]}, "notes": ["Our DFT code calculated the vibrations at Γ by perturbation theory in PBE+D3, for the relaxed crystal, in its magnetic order and averaged over that order's domains."], "structure": {"cell": {"a": 5.739, "c": 21.692}, "sites": [["Ba", "3a", 0, 0, 0], ["Ba", "6c", 0, 0, 0.2188], ["Ru", "3b", 0, 0, 0.5], ["Ru", "6c", 0, 0, 0.3831], ["O", "9e", 0.5, 0, 0], ["O", "18h", 0.1567, 0.8433, 0.5588]], "relaxed_in": "PBE+D3", "starting_structure": "a calculated one from the Materials Project"}, "values": {"lowest_optical_vibration_at_Γ_in_cm⁻¹": 46, "highest_vibration_at_Γ_without_the_longitudinal_shift_in_cm⁻¹": 632}, "notes_on_the_results": {"notes": ["Optical vibrations at Γ in cm⁻¹, each with the element that has the largest share of its kinetic energy: 46 (×2, 61% O), 61 (59% Ba), 75 (92% Ba), 79 (99% Ba), 95 (×2, 96% Ba), 108 (×2, 75% Ba), 117 (×2, 59% Ba), 169 (100% O), 176 (100% O), 186 (×2, 59% Ru), 223 (×2, 55% Ru), 224 (75% Ru), 282 (77% Ru), 286 (86% O), 298 (×2, 77% O), 301 (×2, 93% O), 304 (100% O), 338 (×2, 88% O), 407 (×2, 93% O), 418 (×2, 94% O), 419 (79% O), 428 (76% O), 517 (×2, 90% O), 525 (×2, 78% O), 554 (79% O), 617 (99% O), 621 (99% O), 632 (×2, 96% O).", "Each element's frequency in cm⁻¹, if one of its atoms moved in every primitive cell, all in step, with the other atoms held, as a root mean square over sites and directions: Ba 89, Ru 280 and O 405. The root mean square of all the frequencies at Γ, with the three acoustic ones as zero, is 340 cm⁻¹."]}, "run_times": {"this_calculation": ["Our DFT code, PBE+D3 DFPT Γ-point phonons with their ground state (15 atoms, 500 k-points, spin-polarised): 77 min on 16 vCPUs (AMD EPYC)."]}}